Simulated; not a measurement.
{"formula": "HfVRh6", "space_group": "P4/mmm", "property": "optical response and colour of a metal", "method": {"name": "r²SCAN", "program": "dft", "known_error": "In our tests on 21 metals, its reflectance near 633 nm missed the measured one by 4 percentage points in the median, but by 19 to 28 in copper, TiN and AuAl₂, and in an earlier test by 38 in VN."}, "notes": ["The spectrum is that of independent particles, without local fields or spin–orbit coupling. The free electrons' damping isn't calculated, but taken as 0.1 eV. The transitions between bands are smeared by 0.1 eV, and their lifetimes, which would smooth peaks and dips, are left out.", "A reflectance is a flat surface's at normal incidence, and the colour is that of its mirror reflection in daylight. They and ε are means over polarisations. The film is free-standing and has that mean ε, and the sunlight is AM1.5G. The sphere is far smaller than the wavelength, and a value for a range is a mean over photon energy.", "The lowest plasmon is taken as the first energy at which ε₁ rises through zero with an ε₂ under 2, or under 5 if that zero is sharp. The strongest peak of energy loss can lie far higher. Over 8 eV ε₁ often grazes zero, so the plasmon can be many eV wide, and another zero could have counted. Its energy hasn't been tested against measurement."], "structure": {"cell": {"a": 5.458, "c": 3.822}, "sites": [["Hf", "1a", 0, 0, 0], ["V", "1c", 0.5, 0.5, 0], ["Rh", "2f", 0, 0.5, 0], ["Rh", "4k", 0.2592, 0.2592, 0.5]], "relaxed_in": "r²SCAN", "starting_structure": "a guess, made by putting other elements into another crystal's structure, and relaxing or resizing it with learned potentials"}, "values": {"unscreened_plasma_energy_of_free_electrons_eV": 5.4, "least_unscreened_plasma_energy_over_polarisations_eV": 5.14, "polarisation_of_plasmon_and_onset": "none, as they are those of the mean ε", "lowest_plasmon_eV": 10.09, "interband_onset_eV": null, "reflectance_percent": {"450 nm": 64, "550 nm": 70, "633 nm": 71, "650 nm": 71}, "permittivity_at_633_nm": {"ε1": -15, "ε2": 43}, "interband_ε2": {"0.5 eV": 54, "0.75 eV": 47, "1 eV": 57, "1.25 eV": 57, "1.5 eV": 67, "2 eV": 41, "3 eV": 20, "5 eV": 9.7}, "plasmonic_quality_−ε1/ε2_at_633_nm": 0.34, "colour_CIELAB": {"L*": 87, "a*": -1, "b*": 4, "C*": 4}, "sunlight_absorbed_by_an_opaque_piece_percent": 31, "daylight_through_a_10_nm_film_percent": 11, "width_of_hyperbolic_range_eV": 0.0, "absorption_of_a_small_sphere_in_water_um2_per_um3": {"400 to 700 nm": 9.3, "700 to 1350 nm": 2.2}, "mean_interband_ε2_from_800_to_2500_nm": 56}, "ground_state": {"method": "r²SCAN", "program": "dft", "energy_above_hull_meV_per_atom": 12, "magnetic_order": "none"}, "notes_on_the_results": {"notes": ["The free electrons' plasma energy is 5.40 eV (5.5 across c and 5.1 along c). The mean ε₁ first rises through zero at 0.75 eV, but with an ε₂ of 54 that is too damped to count as a plasmon. The lowest zero that is sharp, or has little loss, is the plasmon at 10.09 eV.", "Up to 8 eV, the mean ε₂ of the transitions between bands has a local peak of 68 at 1.4 eV. It is already over 1 at 0.3 eV, the lowest energy that is looked at, so no onset is given. A clear window, in which it stays under 1 just above the plasmon, is looked for only where the plasmon lies under 5 eV.", "The absorption of a small sphere of it in water has no strong, clear peak between 0.5 and 5 eV, but rises to 44 μm² per μm³ by 5 eV. The sphere's plasmon needs ε₁ near −3.5 and a small ε₂.", "From 1.49 eV to 1.64 eV, ε₁ is negative for one polarisation and positive for another, and that is the widest of several such stretches. But to count as hyperbolic it has to be larger in size than ε₂ in both, and no such range is 0.05 eV wide. Within that stretch it comes nearest at 1.56 eV, where ε is −8.7 + 68i across c and 7.1 + 64i along c."]}, "run_times": {"this_property": ["r²SCAN single point with independent-particle optics (8 atoms, 504 k-points, 252-point k-mesh for the optics, 149 bands, k·p interpolation between the k-points): 97 s on 4 vCPUs (AMD EPYC)."]}}